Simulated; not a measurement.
{"film": "amorphous In–Ga–Zn oxide (In:Ga:Zn = 1:3:2)", "defect": "an oxygen vacancy", "method": "Plane-wave PAW DFT in VASP 6.6.1, with the potentials In_d, Ga_d_GW, Zn, O and H, at 450 eV, in a periodic amorphous cell of about 72 metal atoms, made self-consistent at the one k-point (¼, ¼, ¼). Each run begins with a rough one in PBEsol, which in a charged cell gives a BRMIX warning, as it starts from neutral atoms. Every run is a single point at a structure that r²SCAN relaxed in our DFT code, in a cell that a learned potential had quenched. A defect's structure is a minimum from a search about one site. It needn't be the lowest there, nor its charge the stable one. The cell has one defect for about 100 O, and a uniform background cancels any charge. Its O are matched to the perfect film's by the least movement, which also names any vacant site, and a distance from the defect is from the nearest of that site and its H. The O K edge is the absorption of X-rays by one O's 1s electron, in the dipole approximation, as the mean of three polarisations. The cell is made self-consistent, without spin, with a whole 1s electron or half of one taken from that O and from the cell, in the meta-GGA r²SCAN or LAK. With that density held, the empty levels are found at four special k-points. A line's energy is its level, plus the cost in total energy of the whole hole in the same functional, plus one constant for each method, which puts crystalline ZnO's highest peak at 537.6 eV, the median of seven published spectra, which span 1.1 eV. Lines are Gaussians, 1 eV wide at half height, and there are no vibrations or excitations of a second electron. Everything is for 528 to 548 eV. The edge is where the cross-section first reaches 0.25 Mb, the mean energy is weighted by it, and a peak is a maximum that stands out by 3% of the highest. An initial-state shift is the depth of r²SCAN's 1s level with no hole, less the mean in the perfect cell. For that, the levels of the half of the atoms that lie furthest from the defect are aligned with the perfect cell's. The O is the hydroxyl's, or at a vacancy the one within 4 Å whose level the vacancy changes most, up or down. It's compared with the O at the same site of the perfect film. A film's spectrum would be the mean over all its O. In, Ga and Zn count as bonded to O within 2.65, 2.35 and 2.5 Å, and to H within 2.45, 2.2 and 2.25, and H to O within 1.3.", "film's_making": "The film is modelled by 8 cubic, periodic and stoichiometric cells of 168 atoms, with no surface and no hydrogen of their own. A learned potential cooled each from a melt, at 10 K/ps from 1,900 to 700 K, at no pressure. r²SCAN relaxed the cells to zero pressure, though a cube keeps a shear stress of about 1 GPa, and aged them: it put a vacancy (neutral, and +2) or a proton at each O, or a hydride beside each metal atom, relaxed, undid that and relaxed again, and kept any form that was over 0.04 eV lower with no O–O or metal–metal bond. A wider search can still find lower ones. A sputtered or ALD film isn't made so, and its structure may differ.", "known_errors": "At three sites in r²SCAN with a whole hole, a 3×3×3 mesh in place of the four k-points changed the cross-section by 1% on average, and moved the edge and peaks by at most 0.1 eV, though a faint peak can come or go. No larger cell was tried, and no second code has repeated a spectrum.", "lab_check": "Six measured peaks of crystalline β-Ga₂O₃, In₂O₃ and Mg(OH)₂ were compared with our nearest ones. On the scale that we had fixed beforehand, from the highest peaks of ZnO and MgO, r²SCAN's with a whole hole were 1.0 eV off on average, or 30% of the peaks' spacing, which misses our bar of 15%. That matched different peaks of MgO, so after seeing the spectra we set the scale here on ZnO alone. On it the miss is 0.5 eV (15%) with a whole hole in either functional, which is no fresh test. Half a hole does as well on the oxides, but gives no separate first peak in the hydroxide. The heights weren't checked, and we found no measured spectrum of a film like these or of a defect.", "series": "O K edges: oxygen vacancies in amorphous In–Ga–Zn oxide (In:Ga:Zn = 1:3:2)", "cell": {"name": "cell 1, site 87", "atoms_with_no_defect": "In12 Ga36 Zn24 O96", "side_Å": 12.82, "film's_density_g/cm³": 5.48}, "charge": "0", "metals_about_the_vacant_site_in_the_perfect_film": "In2GaZn", "atoms_within_4_Å_of_the_defect_or_described_below,_by_their_numbers_in_this_cell,_xyz_in_Å": "the vacant site: 0.00 0.00 0.00; In 9: 0.94 1.25 -0.93; In 8: 1.34 -1.00 0.87; Ga 16: -0.90 -1.78 -0.98; O 117: -2.27 -0.66 -0.33; Zn 60: -2.08 0.13 1.44; O 134: -0.37 -2.44 0.70; O 166: -0.44 0.77 2.42; O 139: 0.80 -1.88 -1.79; O 153: -0.78 2.24 -1.54; O 148: -1.08 -0.30 -2.95; O 106: 3.16 0.48 0.51; O 123: 1.59 0.80 -2.96; O 116: 1.29 -1.42 2.98; Ga 29: -1.67 1.45 -2.90; Zn 48: 0.83 -0.84 -3.46; Ga 37: -0.40 -0.81 3.59; O 140: 2.80 -2.45 0.58; O 118: -2.11 -1.32 2.88; Ga 22: -0.12 2.57 2.82; O 131: 2.62 2.72 -0.93; O 147: 0.75 3.57 1.49", "O": "atom 117", "is": "the most changed O within 4 Å", "neighbours_(and_how_many_O_each_metal_has)": "Ga at 1.86 Å (4 O), Ga at 1.88 Å (4 O), Zn at 1.95 Å (4 O)", "from_the_defect_Å": 2.39, "in_the_perfect_film": "Ga at 1.82 Å (4 O), Ga at 1.91 Å (6 O), Zn at 2.00 Å (5 O)", "moved_from_there_Å": 0.34, "initial-state_shift_in_r²SCAN_eV": 0.28, "of_which_the_change_from_the_perfect_film_eV": 0.55, "absorption_in_the_perfect_film": {"cross-section_in_Mb_at_every_0.5_eV_from_528_eV": {"r²SCAN, whole hole": "0.00 0.00 0.00 0.00 0.00 0.00 0.02 0.05 0.16 0.32 0.47 0.64 0.80 0.99 1.26 1.21 0.94 0.85 0.82 0.70 0.60 0.56 0.53 0.55 0.54 0.50 0.51 0.57 0.62 0.60 0.56 0.51 0.44 0.38 0.38 0.34 0.30 0.31 0.37 0.42 0.40", "r²SCAN, half a hole": "0.00 0.00 0.00 0.00 0.00 0.01 0.04 0.10 0.18 0.24 0.35 0.51 0.67 0.85 1.12 1.31 1.21 1.06 0.99 0.90 0.80 0.68 0.66 0.68 0.63 0.58 0.61 0.73 0.81 0.78 0.74 0.65 0.54 0.52 0.48 0.38 0.34 0.40 0.47 0.48 0.44", "LAK, whole hole": "0.00 0.00 0.00 0.00 0.00 0.00 0.02 0.07 0.18 0.33 0.47 0.65 0.81 0.99 1.21 1.17 0.93 0.85 0.81 0.68 0.57 0.53 0.49 0.50 0.50 0.47 0.48 0.53 0.59 0.59 0.55 0.50 0.43 0.38 0.38 0.35 0.30 0.32 0.37 0.41 0.39"}, "peaks_in_eV_(and_Mb)": {"r²SCAN, whole hole": "535.2 (1.30), 542.0 (0.62)", "r²SCAN, half a hole": "535.5 (1.31), 542.0 (0.81), 547.3 (0.48)", "LAK, whole hole": "535.2 (1.24), 542.2 (0.60)"}, "edge_eV": {"r²SCAN, whole hole": 532.28, "r²SCAN, half a hole": 532.54, "LAK, whole hole": 532.22}, "mean_energy_eV": {"r²SCAN, whole hole": 538.89, "r²SCAN, half a hole": 539.29, "LAK, whole hole": 538.85}}, "absorption_with_the_defect": {"cross-section_in_Mb_at_every_0.5_eV_from_528_eV": {"r²SCAN, whole hole": "0.00 0.00 0.00 0.00 0.00 0.00 0.00 0.02 0.08 0.21 0.44 0.81 1.16 1.12 1.04 1.07 0.97 0.88 0.83 0.72 0.62 0.55 0.51 0.52 0.56 0.53 0.44 0.42 0.46 0.48 0.46 0.45 0.46 0.47 0.46 0.45 0.43 0.40 0.37 0.38 0.42", "r²SCAN, half a hole": "0.00 0.00 0.00 0.00 0.00 0.00 0.02 0.05 0.12 0.21 0.34 0.62 0.89 0.98 1.08 1.15 1.22 1.17 1.02 0.87 0.77 0.69 0.65 0.71 0.74 0.62 0.52 0.54 0.58 0.59 0.58 0.58 0.58 0.56 0.56 0.54 0.49 0.43 0.44 0.48 0.48", "LAK, whole hole": "0.00 0.00 0.00 0.00 0.00 0.00 0.01 0.03 0.09 0.23 0.48 0.84 1.15 1.09 1.03 1.02 0.93 0.86 0.81 0.71 0.58 0.51 0.48 0.49 0.52 0.49 0.42 0.40 0.44 0.46 0.45 0.45 0.45 0.46 0.45 0.45 0.44 0.40 0.36 0.37 0.41"}, "peaks_in_eV_(and_Mb)": {"r²SCAN, whole hole": "534.2 (1.19), 540.1 (0.56), 542.4 (0.48)", "r²SCAN, half a hole": "536.1 (1.22), 539.8 (0.74), 542.5 (0.59)", "LAK, whole hole": "534.1 (1.17), 540.1 (0.53), 544.3 (0.46)"}, "edge_eV": {"r²SCAN, whole hole": 532.61, "r²SCAN, half a hole": 532.7, "LAK, whole hole": 532.54}, "mean_energy_eV": {"r²SCAN, whole hole": 538.93, "r²SCAN, half a hole": 539.28, "LAK, whole hole": 538.89}}, "change_from_the_perfect_film_eV": {"edge": {"r²SCAN, whole hole": 0.32, "r²SCAN, half a hole": 0.17, "LAK, whole hole": 0.32}, "mean energy": {"r²SCAN, whole hole": 0.04, "r²SCAN, half a hole": -0.01, "LAK, whole hole": 0.03}}, "run_times": ["r²SCAN ground state, with core levels and field gradients, in VASP, 2 runs (167 to 168 atoms): 621 to 764 s each on 16 vCPUs (AMD EPYC, Intel Xeon).", "r²SCAN single point with a core hole, and its absorption at that density, in VASP, 2 runs (167 to 168 atoms): 1,932 to 2,146 s each on 16 vCPUs (Intel Xeon).", "r²SCAN single point with half a core hole, and its absorption at that density, in VASP, 2 runs (167 to 168 atoms): 1,504 to 1,831 s each on 16 vCPUs (AMD EPYC, Intel Xeon).", "LAK single point with a core hole, and its absorption at that density, in VASP, 2 runs (167 to 168 atoms): 2,258 to 2,308 s each on 16 vCPUs (AMD EPYC, Intel Xeon).", "LAK ground state, with core levels and field gradients, in VASP, 2 runs (167 to 168 atoms): 783 to 886 s each on 16 vCPUs (AMD EPYC, Intel Xeon)."]}